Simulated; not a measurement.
{"formula": "La3Cu3In", "space_group": "Cmcm", "property": "optical response and colour of a metal", "method": {"name": "r²SCAN", "program": "dft", "known_error": "In our tests on 21 metals, its reflectance near 633 nm missed the measured one by 4 percentage points in the median, but by 19 to 28 in copper, TiN and AuAl₂, and in an earlier test by 38 in VN."}, "notes": ["The spectrum is that of independent particles, without local fields or spin–orbit coupling. The free electrons' damping isn't calculated, but taken as 0.1 eV. The transitions between bands are smeared by 0.1 eV, and their lifetimes, which would smooth peaks and dips, are left out.", "A reflectance is a flat surface's at normal incidence, and the colour is that of its mirror reflection in daylight. They and ε are means over polarisations. The film is free-standing and has that mean ε, and the sunlight is AM1.5G. The sphere is far smaller than the wavelength, and a value for a range is a mean over photon energy.", "r²SCAN puts the filled d bands of Cu too high, so any transitions from them begin too low, in a true metal by some tenths of an eV. r²SCAN misplaces the f levels of La, so the transitions from or to them are unreliable.", "The lowest plasmon is taken as the first energy at which ε₁ rises through zero with an ε₂ under 2, or under 5 if that zero is sharp. The strongest peak of energy loss can lie far higher. Over 8 eV ε₁ often grazes zero, so the plasmon can be many eV wide, and another zero could have counted. Its energy hasn't been tested against measurement."], "values": {"unscreened_plasma_energy_of_free_electrons_eV": 2.58, "least_unscreened_plasma_energy_over_polarisations_eV": 2.31, "polarisation_of_plasmon_and_onset": "along a", "lowest_plasmon_eV": 11.87, "interband_onset_eV": null, "reflectance_percent": {"450 nm": 51, "550 nm": 62, "633 nm": 63, "650 nm": 64}, "permittivity_at_633_nm": {"ε1": -8.9, "ε2": 18}, "interband_ε2": {"0.5 eV": 84, "0.75 eV": 56, "1 eV": 47, "1.25 eV": 36, "1.5 eV": 27, "2 eV": 17, "3 eV": 7.5, "5 eV": 6.5}, "plasmonic_quality_−ε1/ε2_at_633_nm": 0.49, "colour_CIELAB": {"L*": 83, "a*": -2, "b*": 10, "C*": 10}, "sunlight_absorbed_by_an_opaque_piece_percent": 37, "daylight_through_a_10_nm_film_percent": 29, "width_of_hyperbolic_range_eV": 0.0, "absorption_of_a_small_sphere_in_water_um2_per_um3": {"400 to 700 nm": 24, "700 to 1350 nm": 4.5}, "mean_interband_ε2_from_800_to_2500_nm": 47}, "structure": {"cell": {"a": 4.455, "b": 10.65, "c": 14.252}, "sites": [["La", "4c", 0, 0.0178, 0.25], ["La", "8f", 0, 0.2979, 0.1022], ["Cu", "4c", 0, 0.7148, 0.25], ["Cu", "8f", 0, 0.4131, 0.5997], ["In", "4a", 0, 0, 0]], "relaxed_in": "r²SCAN", "starting_structure": "a calculated one from the Alexandria database"}, "ground_state": {"method": "r²SCAN", "program": "dft", "energy_above_hull_meV_per_atom": 34, "magnetic_order": "none"}, "notes_on_the_results": {"notes": ["The free electrons' plasma energy is 2.58 eV (3.0 along a, 2.3 along b and 2.4 along c). The plasmon is given for light polarised along a, where the crystal conducts best. That polarisation's ε₁ first rises through zero at 3.13 eV, but with an ε₂ of 6.1 that is too damped to count as a plasmon. The lowest zero that is sharp, or has little loss, is the plasmon at 11.87 eV.", "Up to 8 eV, the mean ε₂ of the transitions between bands has a local peak of 9.2 at 3.7 eV. For light polarised along a, the ε₂ of the transitions between bands is already over 1 at 0.3 eV, the lowest energy that is looked at, so no onset is given. A clear window, in which it stays under 1 just above the plasmon, is looked for only where the plasmon lies under 5 eV.", "At 633 nm, depending on the polarisation, it reflects 62% along a, 63% along b and 65% along c, a contrast of 3 points.", "The absorption of a small sphere of it in water has no strong, clear peak between 0.5 and 5 eV, but rises to 81 μm² per μm³ by 5 eV. The sphere's plasmon needs ε₁ near −3.5 and a small ε₂.", "From 3.10 eV to 3.87 eV, ε₁ is negative for one polarisation and positive for another, and that is the widest of several such stretches. But to count as hyperbolic it has to be larger in size than ε₂ in both, and no such range is 0.05 eV wide. Within that stretch it comes nearest at 3.53 eV, where ε is 1.3 + 8.0i along a, −1.4 + 11i along b and −1.5 + 8.8i along c."]}, "run_times": {"this_property": ["r²SCAN single point with independent-particle optics (14 atoms, 225 k-points, 271 bands, k·p interpolation between the k-points): 68 s on 16 vCPUs (AMD EPYC)."]}}